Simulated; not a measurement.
{"formula": "C30H22N2O2S4", "space_group": "P-1", "property": "band gap", "method": {"name": "HSE06, without phonons or spin–orbit coupling, but for the values that name the coupling", "program": "dft", "known_error": ""}, "notes": ["Coordinates of k are in the reciprocal axes of the conventional cell."], "values": {"band_gap_eV": 1.19, "gap_type": "indirect, but nearly direct", "valence_top_at": "zone-boundary point k = (0.5, 0, 0)", "conduction_bottom_at": "zone-boundary point k = (0, 0, 0.5)", "least_direct_gap_eV": 1.21, "least_direct_gap_at": "zone-boundary point k = (0.5, 0, 0)", "band_gap_with_spin_orbit_eV": 1.19}, "structure": {"cell": {"a": 7.54, "b": 8.086, "c": 10.093, "alpha": 87.49, "beta": 82.96, "gamma": 90.69}, "sites": [["C", "2i", 0.002, 0.467, 0.4382], ["C", "2i", 0.0205, 0.9279, 0.3725], ["C", "2i", 0.0417, 0.8558, 0.245], ["C", "2i", 0.0423, 0.6314, 0.7883], ["C", "2i", 0.095, 0.1284, 0.8385], ["C", "2i", 0.1394, 0.9864, 0.5861], ["C", "2i", 0.1611, 0.9151, 0.4545], ["C", "2i", 0.1541, 0.38, 0.3728], ["C", "2i", 0.2002, 0.7719, 0.202], ["C", "2i", 0.2475, 0.2295, 0.166], ["C", "2i", 0.2455, 0.0408, 0.7986], ["C", "2i", 0.2677, 0.9703, 0.6735], ["C", "2i", 0.3167, 0.8362, 0.4056], ["C", "2i", 0.3359, 0.764, 0.2814], ["C", "2i", 0.371, 0.3414, 0.0703], ["H", "2i", 0.0747, 0.1856, 0.9341], ["H", "2i", 0.212, 0.7169, 0.1052], ["H", "2i", 0.1678, 0.1473, 0.1133], ["H", "2i", 0.295, 0.4168, 0.0055], ["H", "2i", 0.3215, 0.1543, 0.232], ["H", "2i", 0.3488, 0.0248, 0.8639], ["H", "2i", 0.3875, 0.9007, 0.6464], ["H", "2i", 0.4276, 0.8301, 0.4639], ["H", "2i", 0.4593, 0.7018, 0.2492], ["H", "2i", 0.4491, 0.4226, 0.1254], ["H", "2i", 0.4644, 0.2666, 0.0079], ["O", "2i", 0.0905, 0.6611, 0.895], ["N", "2i", 0.1205, 0.3246, 0.2521], ["S", "2i", 0.1724, 0.5241, 0.6605], ["S", "2i", 0.3448, 0.3527, 0.4346]], "relaxed_in": "r²SCAN+rVV10", "starting_structure": "a measured one from the Crystallography Open Database"}, "ground_state": {"method": "r²SCAN+rVV10", "program": "dft", "energy_above_hull_meV_per_atom": 168, "band_gap_eV": 0.77, "magnetic_order": "none"}, "notes_on_the_results": {"notes": ["Spin–orbit coupling doesn't change the gap in r²SCAN on this structure, and so is taken not to change HSE06's.", "The remaining notes are on the crystal's structure and ground state.", "Its volume ends 6% smaller than in the measured structure from which it began. The calculation leaves out thermal and zero-point expansion."]}, "run_times": {"this_property": ["HSE06 single point with band energies (60 atoms, 18 k-points, bands at 6 k-points): 49 s on 32 vCPUs (Intel Xeon).", "r²SCAN single point, 2 runs (60 atoms): 9 s (18 k-points) and 10 s (72 k-points) on 16 vCPUs.", "r²SCAN single point with band energies, 3 runs (60 atoms, 40 k-points): from 15 s (bands at 38 k-points) to 40 s (bands at 145 k-points) on 16 vCPUs, summing to 91 s.", "r²SCAN+SOC single point with band energies (60 atoms, 30 k-points, with a search for the band edges over many further k-points): 48 s on 16 vCPUs (Intel Xeon).", "Together these used 68 vCPU-minutes.", "Of these, the runs added for a study of the band edges with spin–orbit coupling (methods run: r²SCAN, r²SCAN+SOC) used 42 vCPU-minutes.", "A calculation may also rest on runs that weren't added for it."]}}